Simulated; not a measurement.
{"formula": "Ra2MnThO6", "space_group": "Fm-3m", "property": "magnetic ground state among collinear orders", "method": {"name": "r²SCAN+U (U = 1.7 eV on Mn)", "program": "dft", "known_error": "On oxides and halides with a U in our tests, it told rightly whether a magnet has a net moment or is an antiferromagnet in 158 of 184, missed measured ordered moments by 0.3 μB on average, and gave an order to 10 of 11 that really have none."}, "notes": ["The moments are spins alone, and a site's is that within a sphere whose radius is about 0.4 of its atom's shortest bond.", "The values with spin–orbit coupling rest on a further run, with no atom moved and the spins started along c. All the others leave it out.", "Nearly all the compounds of Ra from which the hull is built are copies of like elements' compounds, so a missing competing phase is likelier than usual.", "In our tests on oxides, the gap in r²SCAN with a U missed measured ones by 0.5 eV on average, and was about as often too wide as too narrow.", "With spin–orbit coupling a gap in r²SCAN+U is usually too narrow, so it needn't be nearer the real one than the gap without."], "caution": "Some of these results are doubtful; see the notes after them.", "values": {"magnetic_order": "antiferromagnetic", "kind_of_order_is_decided_in_this_method": true, "net_moment_μB_per_formula_unit": 0.0, "site_moments_μB": {"Mn": [2.73, -2.73]}, "with_spin_orbit": {"sizes_of_spin_moments_μB": {"Mn": 2.73}}, "without_it_on_the_same_k_points": {"sizes_of_spin_moments_μB": {"Mn": 2.73}}, "list_of_orders": [{"order": "the ground state's order (spins opposed in half of the Mn–Mn pairs at 6.00 Å)", "energy_meV_per_magnetic_atom": -7.5}, {"order": "spins opposed in 2/3 of the Mn–Mn pairs at 6.00 Å", "energy_meV_per_magnetic_atom": -4.6}, {"order": "parallel spins", "energy_meV_per_magnetic_atom": 0}, {"order": "no moments", "energy_meV_per_magnetic_atom": 3541}]}, "structure": {"cell": {"a": 8.485}, "sites": [["Ra", "8c", 0.25, 0.25, 0.25], ["Mn", "4a", 0, 0, 0], ["Th", "4b", 0.5, 0.5, 0.5], ["O", "24e", 0.2297, 0, 0]], "relaxed_in": "r²SCAN+U (U = 1.7 eV on Mn)", "starting_structure": "a guess, made by putting other elements into another crystal's structure, with its cell estimated from like compounds, by learned potentials and a fit to DFT's volumes"}, "ground_state": {"method": "r²SCAN+U", "program": "dft", "energy_above_hull_meV_per_atom": 40}, "notes_on_the_results": {"notes": ["By their coarse meshes of k-points, the list's energies can be several meV off.", "Spins are opposed in half of the Mn–Mn pairs at 6.00 Å and in all at 8.48 Å. The spins form alternating (111) layers, 4.9 Å apart.", "This is the lowest state found from four collinear starts. The list's distances and energies, per Mn, are from rougher runs with fewer k-points, on the structure relaxed from parallel spins. With the full k-points, and relaxed only where that promised a gain, this state lies 7.2 meV per Mn below parallel spins. Relaxing this order promised next to no gain, so its structure is the one to which the parallel start relaxed. In the list, the state at +3541 is a metal."]}}